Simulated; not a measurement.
{"formula": "La2Sc3Ga4", "space_group": "P2_1/c", "property": "plasma frequency and Fermi velocity", "method": {"name": "r²SCAN", "program": "The DFT code and BoltzTraP2 26.3.1", "known_error": "In our tests on 28 metals, its plasma frequencies missed the measured ones by 13% in the median and were mostly too high, most of all in the magnets Fe and FeSn, at 1.7 and 2.6 times the measured."}, "notes": ["BoltzTraP2 interpolated the bands from 148 irreducible k-points. The sums over the Fermi surface are at 300 K, without spin–orbit coupling. The plasma frequency is Drude's, unscreened. All electrons are taken to have one mean free path λ, which isn't calculated. Correlations that make electrons heavier are left out."], "values": {"plasma_frequency_eV": 1.55, "rms_fermi_velocity_1e5_m_per_s": 1.9, "resistivity_times_mean_free_path_1e-16_ohm_m2": 41.9, "lowest_plasma_frequency_eV": 1.22, "highest_plasma_frequency_eV": 1.7, "resistivity_times_mean_free_path_along_best_axis_1e-16_ohm_m2": 35.7, "resistivity_times_mean_free_path_along_worst_axis_1e-16_ohm_m2": 62.6}, "structure": {"cell": {"a": 7.789, "b": 7.713, "c": 7.479, "beta": 107.92}, "sites": [["La", "4e", 0.3075, 0.1734, 0.4264], ["Sc", "2a", 0, 0, 0], ["Sc", "4e", 0.2486, 0.6752, 0.2509], ["Ga", "4e", -0.0003, 0.119, 0.6261], ["Ga", "4e", 0.4183, 0.54, 0.6262]], "relaxed_in": "r²SCAN", "starting_structure": "a calculated one from the Alexandria database"}, "ground_state": {"method": "r²SCAN", "program": "dft", "energy_above_hull_meV_per_atom": 0, "magnetic_order": "none"}, "notes_on_the_results": {"notes": ["The plasma frequency is 1.70 eV along b, 1.69 at 2° from the normal to the ab plane and 1.22 at 2° from a, with a root mean square of 1.55. On their own k-mesh, these sums have 0.61 states per eV and atom at the Fermi level.", "The resistivity times λ is 35.7 × 10⁻¹⁶ Ω m² at 4° from the normal to the ab plane, 36.1 along b and 62.6 at 4° from a, with a harmonic mean of 41.9."]}, "run_times": {"this_property": ["r²SCAN single point with band energies, 3 runs (18 atoms, 120 k-points): from 24 s (bands at 62 k-points) to 54 s (bands at 320 k-points) on 16 vCPUs (AMD EPYC), summing to 2.0 min.", "BoltzTraP2, band interpolation and Boltzmann transport, 2 runs (18 atoms): 2 s (10 bands, 62 irreducible k-points) and 3 s (11 bands, 148 irreducible k-points) on 4 vCPUs (Intel Xeon).", "Together these used 33 vCPU-minutes."]}}